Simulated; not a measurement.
{"formula": "La2NiSe", "space_group": "Cmcm", "property": "electric field gradients and quadrupole couplings", "method": {"name": "r²SCAN+rVV10", "program": "our DFT code", "known_error": "In our tests on 74 crystals, 83 quadrupole couplings of various elements lay typically 10% from the measured ones, and within 25% four times in five, though small ones can be far off."}, "notes": ["The gradients are for atoms at rest. Vzz is the tensor's principal value of largest size. A coupling is the size of eQVzz/h, for the isotope's tabulated quadrupole moment Q (Stone, IAEA, INDC(NDS)-0833, 2021). A site's number counts its element's sites in the structure's order.", "The gradient at Ni is less sure than the known error says. In our repeats of gradients over 0.3 × 10²¹ V/m² that passed our other checks, our DFT code's and VASP's sizes differed by over a quarter at 17 of 48 sites of Ni and 12 of 44 of Ir, against 4% of all others."], "caution": "Some of these results are doubtful; see the notes after them.", "structure": {"cell": {"a": 4.059, "b": 23.199, "c": 4.389}, "sites": [["La", "4c", 0, 0.0583, 0.25], ["La", "4c", 0, 0.3203, 0.25], ["Ni", "4c", 0, 0.4666, 0.25], ["Se", "4c", 0, 0.1895, 0.25]], "relaxed_in": "r²SCAN+rVV10", "starting_structure": "a calculated one from the Alexandria database"}, "values": {"sites": {"La1": {"Vzz_1e21_V_per_m2": -3.9, "asymmetry": 0.25, "Vzz_axis": "along a", "isotope": "139La", "quadrupole_coupling_size_MHz": 19.4, "highest_NQR_line_MHz": 4.14}, "La2": {"Vzz_1e21_V_per_m2": 2.89, "asymmetry": 0.8, "Vzz_axis": "along b (towards a neighbouring Se)", "isotope": "139La", "quadrupole_coupling_size_MHz": 14.4, "highest_NQR_line_MHz": 2.87}, "Ni": {"Vzz_1e21_V_per_m2": 4.57, "asymmetry": 0.32, "isotope": "61Ni", "quadrupole_coupling_size_MHz": 17.9, "highest_NQR_line_MHz": 9.11}, "Se": {"Vzz_1e21_V_per_m2": -1.39, "asymmetry": 0.87}}}, "ground_state": {"method": "r²SCAN+rVV10", "program": "our DFT code", "energy_above_hull_meV_per_atom": 72, "magnetic_order": "none"}, "notes_on_the_results": {"notes": ["At Ni and Se, a coarser mesh of k-points may change the gradient by up to a quarter, or by 0.04 × 10²¹ V/m² where it is small.", "Where the asymmetry is near 1, Vzz's sign and axis say little."]}, "run_times": {"this_property": ["Our DFT code, r²SCAN+rVV10 single point with electric field gradients, 2 runs (8 atoms): 22 s (1,296 k-points) and 33 s (1,920 k-points) on 16 vCPUs (AMD EPYC)."]}}